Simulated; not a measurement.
{"formula": "Rb3Cd2CrCl9", "space_group": "C2/m", "property": "refractive index and optical absorption", "method": {"name": "r²SCAN+U+rVV10 by independent particles, moved to HSE06's gap, without excitons, local fields, phonons or spin–orbit coupling", "program": "dft", "known_error": "We have no test on magnets, and in our tests on 54 other crystals with direct gaps over 1.2 eV, it missed the refractive index measured below the gap by 3% on average."}, "notes": ["The onsets share the error of HSE06's gap. In our tests on 44 magnetic insulators of 3d metals, HSE06 missed the measured gap, mostly an edge of absorption, by 0.7 eV on average, and was usually too wide.", "Coordinates of k are in the reciprocal axes of the conventional cell.", "The remaining notes are on the crystal's structure and ground state.", "In our tests on five chlorides and bromides, the gap in r²SCAN with a U was up to 1.5 eV too narrow.", "r²SCAN+U+rVV10 can choose the wrong magnetic order, or give one to a crystal that really has none.", "With a U, an order of the d orbitals can distort a crystal far more than it really does."], "caution": "Some of these results are doubtful; see the notes after them.", "values": {"refractive_index_at_long_wavelengths": 1.77, "electronic_permittivity": 3.15, "refractive_index_at_589_nm": 1.87, "refractive_index_at_589_nm_by_polarisation": {"nearly perpendicular to the ab plane": 1.8, "along b": 1.81, "at 7° from a": 2.0}, "birefringence_at_long_wavelengths": 0.048, "birefringence_at_589_nm": 0.198, "abbe_number": null, "onset_of_direct_absorption_at_1_per_μm_eV": 2.24, "onset_above_band_gap_eV": 0.15, "onset_of_direct_absorption_at_10_per_μm_eV": 5.07, "direct_absorption_at_589_nm_per_μm": 0, "efficiency_of_an_ideal_solar_cell_0.5_μm_thick_by_direct_absorption_percent": 14.5}, "structure": {"cell": {"a": 12.662, "b": 7.162, "c": 8.858, "beta": 90.85}, "sites": [["Rb", "2a", 0, 0, 0], ["Rb", "4i", 0.3301, 0, 0.6773], ["Cd", "4i", 0.3368, 0, 0.1748], ["Cr", "2c", 0, 0, 0.5], ["Cl", "2b", 0, 0.5, 0], ["Cl", "4e", 0.25, 0.25, 0], ["Cl", "4i", 0.1874, 0, 0.3591], ["Cl", "8j", 0.0615, 0.2372, 0.6724]], "relaxed_in": "r²SCAN+U+rVV10 (U = 1 eV on Cr)", "starting_structure": "a calculated one from the Alexandria database"}, "ground_state": {"method": "r²SCAN+U+rVV10", "program": "dft", "energy_above_hull_meV_per_atom": 21, "magnetic_order": "ferromagnetic", "kind_of_order_is_decided_in_this_method": false}, "notes_on_the_results": {"notes": ["Every transition is moved up by 1.19 eV, which makes the least direct gap 2.23 eV, as in HSE06. The band gap in HSE06 is 2.09 eV, and without phonons nothing is absorbed between the two.", "The transition across r²SCAN+U+rVV10's least direct gap, at a point near k = (0, 0.41, 0.5), is weak: its Kane energy 2|p|²/m is 0.33 eV, as a mean over polarisations. No transition at that point up to 3.0 eV higher has a mean Kane energy of 1 eV.", "Some polarisation reaches 1 per μm at 2.23 eV, and at 4.69 eV all of them do, a spread of 2.45 eV. The first polarisation lies nearly perpendicular to the bc plane and the last at 34° from a, 28° apart. In between, the strongest absorption falls back to 2.0 per μm, at 3.28 eV.", "Up to 9 eV, the mean ε₂, smoothed by 0.1 eV, has peaks of 0.66 at 2.5 eV, 1.2 at 5.3 eV and 2.3 at 8.0 eV.", "The mean index doesn't rise from 656 nm to 486, where it is 1.83 and 1.75, so it has no Abbe number.", "Sunlight (AM1.5G) offers 12.7 mA/cm² above the band gap of 2.09 eV, of which a film 500 nm thick on a mirror, with no reflection at its front, absorbs 8.8 by direct transitions. With only the radiative loss of a perfect absorber with that gap, a film's efficiency would be 14.5%. That is as uncertain as the absorption near the edge.", "The shift exceeds the gap that it corrects, so the strength of the absorption near the edge is uncertain. Where that absorption is strong, the index is uncertain too, even at long wavelengths. In a magnet one shift for all transitions is crude, and those within an ion's own shell, which colour many such crystals, are missing.", "The remaining notes are on the crystal's structure and ground state.", "The crystal's relaxation began in space group P-3m1 with 15 atoms in the primitive cell, and didn't keep that symmetry.", "The magnetic order is undecided, since the lowest states are too close to rank with confidence.", "The gap depends on the order: in r²SCAN+U+rVV10 and on the same k-points, another state, with opposed spins and no net moment, has a gap that is 0.17 eV wider."]}, "run_times": {"this_property": ["HSE06 single point with band energies (15 atoms, 18 k-points, bands at 5 k-points, spin-polarised): 77 s on 16 vCPUs (Intel Xeon).", "r²SCAN+U+rVV10 single point with independent-particle optics (15 atoms, 120 k-points, 60-point k-mesh for the optics, 152 bands, k·p interpolation between the k-points, spin-polarised): 55 s on 16 vCPUs (Intel Xeon).", "r²SCAN+U+rVV10 single point with independent-particle optics (15 atoms, 120 k-points, 1 k-point for the optics, 29 empty bands, spin-polarised): 81 s on 16 vCPUs (Intel Xeon).", "Together these used 57 vCPU-minutes."]}}